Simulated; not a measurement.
{"formula": "Zr5SiSb3", "space_group": "P6_3/mcm", "property": "orbital make-up of the electronic states", "method": {"name": "r²SCAN, with Löwdin's projections of the states", "program": "our DFT code", "known_error": "In our tests on 61 crystals, our DFT code and VASP agreed within 0.05 eV on a centre and 1 point on a share nine times in ten, but another choice of orbitals often changes a share by 10 to 60% of itself, and typically moves a centre by 0.1 eV, or by 0.3 for an early metal's d and 0.7 for a metal's p."}, "notes": ["Our DFT code projects the states on free atoms' orbitals, made orthogonal by Löwdin's method, and our own script averages over energy, so counts and shares are approximate.", "A shell's centre is the mean energy of the middle 80% of its filled states, over all its element's atoms, and its marks are the means around their 10% and 90% points. Its count includes its share of the bonds, so a formally empty shell has one too.", "Energies are from the Fermi level, and states are counted down to −17 eV. A shell may have gaps between its marks, so its centre is a mean and needn't be a level. Weight in a distant band can pull a mark far out, and the centre too.", "Densities of states are of both spins, and are converged to about 5%, except beside narrow peaks and in dips. Those at the Fermi level are averaged over about 0.1 eV, so beside a steep edge they take in its tail.", "The rest of the states lies in shells that aren't named, such as most elements' outer s, or in no orbital, as between the atoms. Most metals' empty p shells aren't projected on, so their neighbours' counts and shares take in part of that weight.", "These states are calculated without spin–orbit coupling, which would split Sb 5p."], "values": {"filled_shells": {"Zr 4d": {"electrons_per_atom": 3.3, "centre_eV": -2.46, "lower_mark_eV": -6.4, "upper_mark_eV": -0.6}, "Si 3p": {"electrons_per_atom": 2.9, "centre_eV": -3.37, "lower_mark_eV": -6.4, "upper_mark_eV": -1.5}, "Sb 5s": {"electrons_per_atom": 1.5, "centre_eV": -10.57, "lower_mark_eV": -11.5, "upper_mark_eV": -8.0}, "Sb 5p": {"electrons_per_atom": 3.5, "centre_eV": -4.0, "lower_mark_eV": -5.7, "upper_mark_eV": -2.2}}, "states_at_the_fermi_level_per_eV_per_atom": 0.42, "mean_states_per_eV_per_atom_in_ranges_from_the_fermi_level": {"−1.5 to 0 eV": 0.54, "−0.3 to 0 eV": 0.38, "0 to 0.3 eV": 0.5, "0 to 1.5 eV": 0.7}, "shares_at_the_fermi_level_percent": {"Zr 4d": 82, "Sb 5p": 7, "Si 3p": 3, "Sb 5s": 1, "the rest": 7}, "states_at_the_fermi_level_per_eV_per_atom_of_its_element": {"Zr 4d": 0.62, "Si 3p": 0.097, "Sb 5s": 0.011, "Sb 5p": 0.091}}, "structure": {"cell": {"a": 8.642, "c": 5.837}, "sites": [["Zr", "4d", "1/3", "2/3", 0], ["Zr", "6g", 0.26, 0, 0.25], ["Si", "2b", 0, 0, 0], ["Sb", "6g", 0.6047, 0, 0.25]], "relaxed_in": "r²SCAN", "starting_structure": "a calculated one from the Materials Project"}, "ground_state": {"method": "r²SCAN", "program": "our DFT code", "energy_above_hull_meV_per_atom": 0, "magnetic_order": "none"}, "notes_on_the_results": {"notes": ["Within 1.5 eV of the Fermi level the density of states, per eV and atom and averaged over about 0.1 eV, is highest (1.06) at the upper end of that range. Within 1.5 eV of the Fermi level it is lowest (0.32) at −0.60 eV."]}, "run_times": {"this_property": ["Our DFT code, r²SCAN single point with density of states (18 atoms, 150 k-points, 891-point k-mesh for the density of states): 29 s on 16 vCPUs (AMD EPYC)."]}}